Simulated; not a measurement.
{"formula": "Na3Y(CO3)3", "space_group": "Ama2", "property": "large polarons", "method": {"name": "r²SCAN, by Fröhlich's model and Feynman's solution of it, from the band masses, the Born charges and the vibrations at Γ", "program": "dft", "known_error": "In our tests on six simple semiconductors and halides, the electrons' coupling lay within 20% of the value that follows from measurements in five (listed by Devreese, arXiv:cond-mat/0004497) and was half of it in CuCl (whose measured phonon we took from memory), and holes, edges of d or f bands and compounds of Pb, Bi or Po weren't tested."}, "notes": ["Masses are in electron masses, at the polar phonons' energy from each band edge, and α is the Fröhlich coupling. The model leaves out short-range forces, which can trap a carrier whatever its α.", "The remaining notes are on the crystal's structure and ground state.", "The gap in r²SCAN is typically 20 to 30% too narrow, by our tests."], "values": {"electron_frohlich_coupling": 3.81, "electron_polaron_binding_meV": 224, "electron_polaron_mass_m_e": 1.9, "hole_frohlich_coupling": 7.72, "hole_polaron_binding_meV": null, "hole_polaron_mass_m_e": null, "mean_longitudinal_polar_phonon_meV": 56}, "structure": {"cell": {"a": 9.85, "b": 10.883, "c": 7.03}, "sites": [["Na", "4a", 0, 0, 0], ["Na", "4b", 0.25, 0.0189, 0.3154], ["Na", "4b", 0.25, 0.2967, 0.4292], ["Y", "4b", 0.25, 0.2281, 0.9279], ["C", "4b", 0.25, 0.0129, 0.7019], ["C", "8c", 0.0016, 0.293, 0.7553], ["O", "4b", 0.25, 0.0116, 0.888], ["O", "4b", 0.25, 0.1183, 0.6208], ["O", "4b", 0.25, 0.4126, 0.1079], ["O", "8c", 0.0135, 0.191, 0.8434], ["O", "8c", 0.1099, 0.3586, 0.732], ["O", "8c", 0.1139, 0.1686, 0.1957]], "relaxed_in": "r²SCAN", "starting_structure": "a measured one from the Crystallography Open Database"}, "ground_state": {"method": "r²SCAN", "program": "dft", "energy_above_hull_meV_per_atom": 0, "magnetic_order": "none"}, "notes_on_the_results": {"notes": ["ε∞ is 2.50 and ε₀ is 7.03, and 1/ε∞ − 1/ε₀, as a mean over directions, is 0.257. The longitudinal polar modes that screen most lie between 29 and 194 meV. One mean stands for them only roughly.", "Electrons: the conductivity mass is 0.80, and α uses ⟨√m⟩² = 0.81. Summed over the polar modes, α is 3.81, and with a mean phonon of 56 meV the length √(ħ/2mω) is 9.2 Å. The polaron is bound by 224 meV, and its mass is 1.9. Another valley, 0.13 eV further from the gap, is left out.", "Holes: the conductivity mass is 3.1, and α uses ⟨√m⟩² = 3.4. Summed over the polar modes, α is 7.72, and with a mean phonon of 56 meV the length √(ħ/2mω) is 4.5 Å. The polaron is bound by 516 meV, and its mass is 190. With the band's anisotropy, the coupling is taken to add to the polaron's mass as α = 8.94 would in a round band. By direction and band, the masses run from about 1.7 to 6.2 or more, so one mass stands for them only roughly. The polaron's binding and mass count as no value, since so strongly coupled a carrier may well trap itself and hop, which a large polaron's model doesn't describe."]}, "run_times": {"this_property": ["r²SCAN DFPT Γ-point phonons, permittivity and Born charges with their ground state (32 atoms, 32 k-points, further k-points of its own for the field's response): 66 s on 16 vCPUs (AMD EPYC).", "r²SCAN single point with band energies (32 atoms, 32 k-points, bands at 56 k-points): 22 s on 16 vCPUs (AMD EPYC).", "r²SCAN single point with band energies, 3 runs (32 atoms, 32 k-points): from 31 s (bands at 4 k-points) to 55 s (bands at 10 k-points) on 4 vCPUs (Intel Xeon), summing to 2.0 min.", "Together these used 31 vCPU-minutes."]}}